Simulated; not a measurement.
{"formula": "Ca2Cu(PO4)2", "space_group": "C2/m", "property": "effective masses", "method": {"name": "r²SCAN without spin–orbit coupling or phonons, as the bare bands' conductivity masses, averaged over each edge's carriers at 300 K", "program": "The DFT code and BoltzTraP2 26.3.1", "known_error": "We have no test on magnets or on bands as narrow as its electrons' and holes', whose masses depend strongly on the functional, and whose real carriers often hop as small polarons."}, "notes": ["A carrier's mass is the harmonic mean over directions.", "The distance to the next band is the least at one k-point, among the states within 0.1 eV of the edge.", "The masses are averaged over magnetic domains.", "The moments are held in their order, which a real crystal may have lost at 300 K. Another order, even of nearly the same energy, can halve or double a heavy mass.", "Values are capped at 50 mₑ. A heavier mass is only rough, and the interpolation's noise can make it far too light.", "The remaining notes are on the crystal's structure and ground state.", "r²SCAN can choose the wrong magnetic order, or give one to a crystal that really has none."], "caution": "Some of these results are doubtful; see the notes after them.", "structure": {"cell": {"a": 11.062, "b": 5.034, "c": 6.315, "beta": 108.64}, "sites": [["Ca", "4i", 0.3338, 0, 0.2769], ["Cu", "2a", 0, 0, 0], ["P", "4i", 0.3477, 0, 0.7802], ["O", "4i", 0.2118, 0, 0.6183], ["O", "4i", 0.4468, 0, 0.6606], ["O", "8j", 0.1372, 0.254, 0.0628]], "relaxed_in": "r²SCAN", "starting_structure": "a calculated one, made by putting other elements into a structure from the Materials Project or the Crystallography Open Database and relaxing it with the learned potential PET-OMat"}, "values": {"electron_mass_mₑ": 11, "electron_masses_by_direction_mₑ": {"along b": 5.7, "at 2° from a": 10, "at 2° from the normal to the ab plane": "over 50"}, "electron_density_of_states_mass_mₑ": 9.5, "effective_density_of_conduction_states_at_300_K_per_cm3": 7.3e+20, "distance_to_the_next_conduction_band_of_its_spin_eV": 3.02, "hole_mass_mₑ": 7.5, "hole_masses_by_direction_mₑ": {"at 4° from a": 4.0, "along b": 8.1, "at 4° from the normal to the ab plane": 37}, "hole_density_of_states_mass_mₑ": 8.3, "effective_density_of_valence_states_at_300_K_per_cm3": 6e+20, "distance_to_the_next_valence_band_of_its_spin_eV": 0.54}, "ground_state": {"method": "r²SCAN", "program": "dft", "energy_above_hull_meV_per_atom": 7, "magnetic_order": "antiferromagnetic"}, "notes_on_the_results": {"notes": ["Electrons: 5.66 mₑ along b, 10.1 at 2° from a and 150 at 2° from the normal to the ab plane, with a harmonic mean of 10.6. Their density-of-states mass, with all bands and valleys, is 9.47 mₑ. At the edge's own wavevector, the next band of its spin lies 4.32 eV higher. Among the states within 0.1 eV of the edge, that vertical distance falls to about 3.02 eV.", "The gap of these bands, 1.87 eV, is well under HSE06's, 4.21, but HSE06 can overstate the gaps of such compounds, so either may be the nearer.", "The magnetic cell is twice as large as the crystal's primitive cell. That folds the bands, so the next band can be the same one, brought from another wavevector.", "The remaining notes are on the crystal's structure and ground state.", "Without a U, the gap in r²SCAN of a compound with moments on an open d shell can be several times too narrow."]}, "run_times": {"this_property": ["r²SCAN single point with band energies, 4 runs (26 atoms, 144 k-points, spin-polarised): from 1.7 min (bands at 292 k-points) to 2.6 min (bands at 85 k-points) on 16 vCPUs, summing to 7.8 min.", "BoltzTraP2, band interpolation and Boltzmann transport (26 atoms, 4 bands, 337 irreducible k-points): 5 s on 4 vCPUs (AMD EPYC).", "Together these used 2.1 vCPU-hours."]}}